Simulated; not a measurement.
{"formula": "ScTi2N", "space_group": "Cmmm", "property": "optical response and colour of a metal", "method": {"name": "r²SCAN", "program": "dft", "known_error": "In our tests on 21 metals, its reflectance near 633 nm missed the measured one by 4 percentage points in the median, but by 19 to 28 in copper, TiN and AuAl₂, and in an earlier test by 38 in VN."}, "notes": ["The spectrum is that of independent particles, without local fields or spin–orbit coupling. The free electrons' damping isn't calculated, but taken as 0.1 eV. The transitions between bands are smeared by 0.1 eV, and their lifetimes, which would smooth peaks and dips, are left out.", "A reflectance is a flat surface's at normal incidence, and the colour is that of its mirror reflection in daylight. They and ε are means over polarisations. The film is free-standing and has that mean ε, and the sunlight is AM1.5G. The sphere is far smaller than the wavelength, and a value for a range is a mean over photon energy.", "The lowest plasmon is taken as the first energy at which ε₁ rises through zero with an ε₂ under 2, or under 5 if that zero is sharp. The strongest peak of energy loss can lie far higher. Over 8 eV ε₁ often grazes zero, so the plasmon can be many eV wide, and another zero could have counted. Its energy hasn't been tested against measurement."], "values": {"unscreened_plasma_energy_of_free_electrons_eV": 3.72, "least_unscreened_plasma_energy_over_polarisations_eV": 3.16, "polarisation_of_plasmon_and_onset": "along c", "lowest_plasmon_eV": 13.74, "interband_onset_eV": null, "reflectance_percent": {"450 nm": 42, "550 nm": 54, "633 nm": 58, "650 nm": 58}, "permittivity_at_633_nm": {"ε1": -4.9, "ε2": 19}, "interband_ε2": {"0.5 eV": 24, "0.75 eV": 25, "1 eV": 29, "1.25 eV": 23, "1.5 eV": 21, "2 eV": 18, "3 eV": 8.7, "5 eV": 8.7}, "plasmonic_quality_−ε1/ε2_at_633_nm": 0.25, "colour_CIELAB": {"L*": 78, "a*": 0, "b*": 12, "C*": 12}, "sunlight_absorbed_by_an_opaque_piece_percent": 46, "daylight_through_a_10_nm_film_percent": 31, "width_of_hyperbolic_range_eV": 0.0, "absorption_of_a_small_sphere_in_water_um2_per_um3": {"400 to 700 nm": 22, "700 to 1350 nm": 5.4}, "mean_interband_ε2_from_800_to_2500_nm": 25}, "structure": {"cell": {"a": 4.588, "b": 8.675, "c": 3.039}, "sites": [["Sc", "2a", 0, 0, 0], ["Ti", "4j", 0, 0.3415, 0.5], ["N", "2b", 0.5, 0, 0]], "relaxed_in": "r²SCAN", "starting_structure": "a calculated one from the Alexandria database"}, "ground_state": {"method": "r²SCAN", "program": "dft", "energy_above_hull_meV_per_atom": 77, "magnetic_order": "none"}, "notes_on_the_results": {"notes": ["The free electrons' plasma energy is 3.72 eV (3.2 along a, 3.8 along b and 4.1 along c). The plasmon is given for light polarised along c, where the crystal conducts best. That polarisation's ε₁ first rises through zero at 0.86 eV, but with an ε₂ of 13 that is too damped to count as a plasmon. The lowest zero that is sharp, or has little loss, is the plasmon at 13.74 eV.", "Up to 8 eV, the mean ε₂ of the transitions between bands has local peaks of 31 at 0.9 eV and 8.7 at 4.9 eV. For light polarised along c, the ε₂ of the transitions between bands is already over 1 at 0.3 eV, the lowest energy that is looked at, so no onset is given. A clear window, in which it stays under 1 just above the plasmon, is looked for only where the plasmon lies under 5 eV.", "At 633 nm, depending on the polarisation, it reflects 60% along a, 53% along b and 61% along c, a contrast of 8 points.", "The absorption of a small sphere of it in water has no strong, clear peak between 0.5 and 5 eV, but rises to 52 μm² per μm³ by 5 eV. The sphere's plasmon needs ε₁ near −3.5 and a small ε₂.", "From 2.52 eV to 4.07 eV, ε₁ is negative for one polarisation and positive for another, and that is the widest of several such stretches. But to count as hyperbolic it has to be larger in size than ε₂ in both, and no such range is 0.05 eV wide. Within that stretch it comes nearest at 3.56 eV, where ε is −2.6 + 7.9i along a, 3.7 + 11i along b and 0.99 + 5.6i along c."]}, "run_times": {"this_property": ["r²SCAN single point with independent-particle optics (4 atoms, 960 k-points, 35 empty bands): 4.5 min on 4 vCPUs (AMD EPYC)."]}}